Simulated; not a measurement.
{"series": "Core levels of the products of the adsorption of MoF6 on monoclinic HfO₂(001)", "what_changes": "how the surface is ended", "about": "These values are gathered from the members' own records, and the series may have further members that aren't given here. A pair of members is compared in the methods that have both. The methods disagree on it if two put it in opposite orders, each by more than any stated margin, and it's otherwise too close to tell if one is within that margin. Signs are counted likewise. A percentage is null where the mean size is within the margin. Agreement between methods doesn't show that they're right.", "quantities": [{"quantity": "Mo 3d5/2 binding energy from the clean face's vacuum level, in eV", "methods_and_checks": ["Plane-wave PAW DFT in VASP 6.6.1, as the difference of total energies with and without a core hole, corrected on a surface for the hole's periodic images. Each functional takes the same structure, which r²SCAN+rVV10 in our DFT code relaxed, mostly from a learned potential's proposal. Each element's binding energies are tied to one measured line, so the functionals' agreement on their size shows little, and it's their changes between members that test them. The runs have a frozen core, and on our test molecules r²SCAN's 2p shifts of Al, Si, P and S were on average 6 to 7% larger than all-electron PySCF's, by up to 0.6 eV, and some metals' were off by as large a share or more. A small shift whose initial- and final-state parts nearly cancel can be off by a larger one. A member with unlike atoms of an element gives the sort that its note names. Unless the quantity names an element, that atom can be of another element from one member to the next, as the one that binds comes first. Outside metals each face has its own zero, its vacuum level, so a change of binding energy between faces includes that of their potentials, and spectra wouldn't show it as it stands. Members can differ in their site and coverage, and their own records have the known errors."], "members": [{"member": "bare monoclinic HfO₂(001)", "note": "3d5/2 of Mo in F4Mo, bonded to 4 F, and to 2 O of the surface; its own record has a doubt; its sort is unchecked against measurements. Its energy was slow to settle, probably as electrons drifted into a level that the hole pulls down, so every functional's value may include some or all of that transfer. Its values, but for PBEsol's, are from a second start, which stops sooner, with less transfer of electrons, and where a transfer is real the first may be the better.", "r²SCAN": 240.06, "HSE06": 241.13, "PBEsol": 239.39}, {"member": "fluorinated monoclinic HfO₂(001), with 7.6 bridging F per nm²", "note": "3d5/2 of Mo in F5Mo, bonded to 5 F, and to O of the surface; its own record has a doubt; its sort is unchecked against measurements. Its energy was slow to settle, probably as electrons drifted into a level that the hole pulls down, so every functional's value may include some or all of that transfer. Its values, but for PBEsol's, are from a second start, which stops sooner, with less transfer of electrons, and where a transfer is real the first may be the better.", "HSE06": 242.17, "PBEsol": 240.2}, {"member": "aminated monoclinic HfO₂(001), with 3.8 bridging NH₂ and 3.8 bridging OH per nm²", "note": "3d5/2 of Mo in F5Mo, bonded to 5 F, and to O of the surface; its own record has a doubt; its sort is unchecked against measurements. Its energy was slow to settle, probably as electrons drifted into a level that the hole pulls down, so every functional's value may include some or all of that transfer. Its values, but for PBEsol's, are from a second start, which stops sooner, with less transfer of electrons, and where a transfer is real the first may be the better.", "HSE06": 239.65, "PBEsol": 237.85}]}, {"quantity": "shift from free MoF6's Mo bonded to 6 F, in eV", "methods_and_checks": ["Plane-wave PAW DFT in VASP 6.6.1, as the difference of total energies with and without a core hole, corrected on a surface for the hole's periodic images. Each functional takes the same structure, which r²SCAN+rVV10 in our DFT code relaxed, mostly from a learned potential's proposal. Each element's binding energies are tied to one measured line, so the functionals' agreement on their size shows little, and it's their changes between members that test them. The runs have a frozen core, and on our test molecules r²SCAN's 2p shifts of Al, Si, P and S were on average 6 to 7% larger than all-electron PySCF's, by up to 0.6 eV, and some metals' were off by as large a share or more. A small shift whose initial- and final-state parts nearly cancel can be off by a larger one. A member with unlike atoms of an element gives the sort that its note names. Unless the quantity names an element, that atom can be of another element from one member to the next, as the one that binds comes first. Outside metals each face has its own zero, its vacuum level, so a change of binding energy between faces includes that of their potentials, and spectra wouldn't show it as it stands. Members can differ in their site and coverage, and their own records have the known errors."], "members": [{"member": "bare monoclinic HfO₂(001)", "note": "3d5/2 of Mo in F4Mo, bonded to 4 F, and to 2 O of the surface; counted from free MoF6's Mo bonded to 6 F; its own record has a doubt; its sort is unchecked against measurements. Its energy was slow to settle, probably as electrons drifted into a level that the hole pulls down, so every functional's value may include some or all of that transfer. Its values, but for PBEsol's, are from a second start, which stops sooner, with less transfer of electrons, and where a transfer is real the first may be the better.", "r²SCAN": -3.61, "HSE06": -3.7, "PBEsol": -3.52}, {"member": "fluorinated monoclinic HfO₂(001), with 7.6 bridging F per nm²", "note": "3d5/2 of Mo in F5Mo, bonded to 5 F, and to O of the surface; counted from free MoF6's Mo bonded to 6 F; its own record has a doubt; its sort is unchecked against measurements. Its energy was slow to settle, probably as electrons drifted into a level that the hole pulls down, so every functional's value may include some or all of that transfer. Its values, but for PBEsol's, are from a second start, which stops sooner, with less transfer of electrons, and where a transfer is real the first may be the better.", "HSE06": -2.65, "PBEsol": -2.71}, {"member": "aminated monoclinic HfO₂(001), with 3.8 bridging NH₂ and 3.8 bridging OH per nm²", "note": "3d5/2 of Mo in F5Mo, bonded to 5 F, and to O of the surface; counted from free MoF6's Mo bonded to 6 F; its own record has a doubt; its sort is unchecked against measurements. Its energy was slow to settle, probably as electrons drifted into a level that the hole pulls down, so every functional's value may include some or all of that transfer. Its values, but for PBEsol's, are from a second start, which stops sooner, with less transfer of electrons, and where a transfer is real the first may be the better.", "r²SCAN": -5.12, "HSE06": -5.17, "PBEsol": -5.06}]}, {"quantity": "F 1s binding energy from the clean face's vacuum level, in eV", "methods_and_checks": ["Plane-wave PAW DFT in VASP 6.6.1, as the difference of total energies with and without a core hole, corrected on a surface for the hole's periodic images. Each functional takes the same structure, which r²SCAN+rVV10 in our DFT code relaxed, mostly from a learned potential's proposal. Each element's binding energies are tied to one measured line, so the functionals' agreement on their size shows little, and it's their changes between members that test them. The runs have a frozen core, and on our test molecules r²SCAN's 2p shifts of Al, Si, P and S were on average 6 to 7% larger than all-electron PySCF's, by up to 0.6 eV, and some metals' were off by as large a share or more. A small shift whose initial- and final-state parts nearly cancel can be off by a larger one. A member with unlike atoms of an element gives the sort that its note names. Unless the quantity names an element, that atom can be of another element from one member to the next, as the one that binds comes first. Outside metals each face has its own zero, its vacuum level, so a change of binding energy between faces includes that of their potentials, and spectra wouldn't show it as it stands. Members can differ in their site and coverage, and their own records have the known errors."], "members": [{"member": "bare monoclinic HfO₂(001)", "note": "1s of F in F4Mo, bonded to Mo, and to 2 Hf of the surface; its sort is unchecked against measurements", "r²SCAN": 691.57, "HSE06": 691.55, "PBEsol": 691.48}, {"member": "fluorinated monoclinic HfO₂(001), with 7.6 bridging F per nm²", "note": "1s of F, bonded to Hf of the surface; its sort is unchecked against measurements", "r²SCAN": 689.92, "HSE06": 689.88, "PBEsol": 689.91}, {"member": "aminated monoclinic HfO₂(001), with 3.8 bridging NH₂ and 3.8 bridging OH per nm²", "note": "1s of F, bonded to 2 Hf of the surface; its sort is unchecked against measurements", "r²SCAN": 689.51, "HSE06": 689.43, "PBEsol": 689.42}, {"member": "hydroxylated monoclinic HfO₂(001), with 7.6 bridging OH per nm²", "note": "1s of F, bonded to 2 Hf of the surface; its sort is unchecked against measurements", "r²SCAN": 690.61, "HSE06": 690.56, "PBEsol": 690.52}], "agreement": {"margin": 0.1, "all methods": {"on_each_member's_sign": {"agree": 4, "disagree": 0}, "on_each_pair's_order": {"agree": 6, "disagree": 0}}, "HSE06 against r²SCAN": {"on_each_member's_sign": {"agree": 4, "disagree": 0}, "on_each_pair's_order": {"agree": 6, "disagree": 0}, "mean_difference": -0.0475, "mean_absolute_difference_as_percent_of_the_mean_size": 0.0, "mean_absolute_difference_in_changes_between_members_as_percent_of_their_mean_size": 2.8}, "PBEsol against r²SCAN": {"on_each_member's_sign": {"agree": 4, "disagree": 0}, "on_each_pair's_order": {"agree": 6, "disagree": 0}, "mean_difference": -0.07, "mean_absolute_difference_as_percent_of_the_mean_size": 0.0, "mean_absolute_difference_in_changes_between_members_as_percent_of_their_mean_size": 3.5}}}, {"quantity": "shift from free MoF6's F bonded to Mo, in eV", "methods_and_checks": ["Plane-wave PAW DFT in VASP 6.6.1, as the difference of total energies with and without a core hole, corrected on a surface for the hole's periodic images. Each functional takes the same structure, which r²SCAN+rVV10 in our DFT code relaxed, mostly from a learned potential's proposal. Each element's binding energies are tied to one measured line, so the functionals' agreement on their size shows little, and it's their changes between members that test them. The runs have a frozen core, and on our test molecules r²SCAN's 2p shifts of Al, Si, P and S were on average 6 to 7% larger than all-electron PySCF's, by up to 0.6 eV, and some metals' were off by as large a share or more. A small shift whose initial- and final-state parts nearly cancel can be off by a larger one. A member with unlike atoms of an element gives the sort that its note names. Unless the quantity names an element, that atom can be of another element from one member to the next, as the one that binds comes first. Outside metals each face has its own zero, its vacuum level, so a change of binding energy between faces includes that of their potentials, and spectra wouldn't show it as it stands. Members can differ in their site and coverage, and their own records have the known errors."], "members": [{"member": "bare monoclinic HfO₂(001)", "note": "1s of F in F4Mo, bonded to Mo, and to 2 Hf of the surface; counted from free MoF6's F bonded to Mo; its sort is unchecked against measurements", "r²SCAN": -1.57, "HSE06": -1.66, "PBEsol": -1.62}, {"member": "fluorinated monoclinic HfO₂(001), with 7.6 bridging F per nm²", "note": "1s of F, bonded to Hf of the surface; counted from free MoF6's F bonded to Mo; its sort is unchecked against measurements", "r²SCAN": -3.22, "HSE06": -3.33, "PBEsol": -3.18}, {"member": "aminated monoclinic HfO₂(001), with 3.8 bridging NH₂ and 3.8 bridging OH per nm²", "note": "1s of F, bonded to 2 Hf of the surface; counted from free MoF6's F bonded to Mo; its sort is unchecked against measurements", "r²SCAN": -3.63, "HSE06": -3.78, "PBEsol": -3.68}, {"member": "hydroxylated monoclinic HfO₂(001), with 7.6 bridging OH per nm²", "note": "1s of F, bonded to 2 Hf of the surface; counted from free MoF6's F bonded to Mo; its sort is unchecked against measurements", "r²SCAN": -2.54, "HSE06": -2.65, "PBEsol": -2.57}], "agreement": {"margin": 0.1, "all methods": {"on_each_member's_sign": {"agree": 4, "disagree": 0}, "on_each_pair's_order": {"agree": 6, "disagree": 0}}, "HSE06 against r²SCAN": {"on_each_member's_sign": {"agree": 4, "disagree": 0}, "on_each_pair's_order": {"agree": 6, "disagree": 0}, "mean_difference": -0.115, "mean_absolute_difference_as_percent_of_the_mean_size": 4.2, "mean_absolute_difference_in_changes_between_members_as_percent_of_their_mean_size": 2.6}, "PBEsol against r²SCAN": {"on_each_member's_sign": {"agree": 4, "disagree": 0}, "on_each_pair's_order": {"agree": 6, "disagree": 0}, "mean_difference": -0.0225, "mean_absolute_difference_as_percent_of_the_mean_size": 1.6, "mean_absolute_difference_in_changes_between_members_as_percent_of_their_mean_size": 4.2}}}, {"quantity": "shift from the substrate's own line, of a surface atom that the species has changed, in eV", "methods_and_checks": ["Plane-wave PAW DFT in VASP 6.6.1, as the difference of total energies with and without a core hole, corrected on a surface for the hole's periodic images. Each functional takes the same structure, which r²SCAN+rVV10 in our DFT code relaxed, mostly from a learned potential's proposal. Each element's binding energies are tied to one measured line, so the functionals' agreement on their size shows little, and it's their changes between members that test them. The runs have a frozen core, and on our test molecules r²SCAN's 2p shifts of Al, Si, P and S were on average 6 to 7% larger than all-electron PySCF's, by up to 0.6 eV, and some metals' were off by as large a share or more. A small shift whose initial- and final-state parts nearly cancel can be off by a larger one. A member with unlike atoms of an element gives the sort that its note names. Unless the quantity names an element, that atom can be of another element from one member to the next, as the one that binds comes first. Outside metals each face has its own zero, its vacuum level, so a change of binding energy between faces includes that of their potentials, and spectra wouldn't show it as it stands. Members can differ in their site and coverage, and their own records have the known errors."], "members": [{"member": "bare monoclinic HfO₂(001)", "note": "4f7/2 of surface Hf bonded to 4 O, and to F of the species; its sort is unchecked against measurements", "r²SCAN": 0.1, "HSE06": 0.12, "PBEsol": 0.11}, {"member": "fluorinated monoclinic HfO₂(001), with 7.6 bridging F per nm²", "note": "4f7/2 of surface Hf bonded to 4 O and 2 F, and to F of the species; the mean of 1 at 0.16 and 1 at 0.75 in r²SCAN; its sort is unchecked against measurements", "r²SCAN": 0.45, "HSE06": 0.49, "PBEsol": 0.43}, {"member": "aminated monoclinic HfO₂(001), with 3.8 bridging NH₂ and 3.8 bridging OH per nm²", "note": "4f7/2 of surface Hf bonded to 5 O and N, and to F of the species; its sort is unchecked against measurements", "r²SCAN": -0.14, "HSE06": -0.12, "PBEsol": -0.14}, {"member": "hydroxylated monoclinic HfO₂(001), with 7.6 bridging OH per nm²", "note": "4f7/2 of surface Hf bonded to 5 O, and to F of the species; its sort is unchecked against measurements", "r²SCAN": 0.63, "HSE06": 0.69, "PBEsol": 0.61}], "agreement": {"margin": 0.1, "all methods": {"on_each_member's_sign": {"agree": 3, "disagree": 0, "too_close_to_tell": 1}, "on_each_pair's_order": {"agree": 6, "disagree": 0}}, "HSE06 against r²SCAN": {"on_each_member's_sign": {"agree": 3, "disagree": 0, "too_close_to_tell": 1}, "on_each_pair's_order": {"agree": 6, "disagree": 0}, "mean_difference": 0.035, "mean_absolute_difference_as_percent_of_the_mean_size": 10.6, "mean_absolute_difference_in_changes_between_members_as_percent_of_their_mean_size": 5.3}, "PBEsol against r²SCAN": {"on_each_member's_sign": {"agree": 3, "disagree": 0, "too_close_to_tell": 1}, "on_each_pair's_order": {"agree": 6, "disagree": 0}, "mean_difference": -0.0075, "mean_absolute_difference_as_percent_of_the_mean_size": 3.8, "mean_absolute_difference_in_changes_between_members_as_percent_of_their_mean_size": 4.1}}}]}